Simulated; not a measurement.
{"material": "amorphous Be₀.₉Mg₀.₁O₁ on GaN", "family": "amorphous insulators on GaN and silicon carbide", "design": {"channel": "GaN", "host": "Be", "guest": "Mg", "share": 0.1, "nitrogen": 0}, "what": "one periodic stack of amorphous Be₀.₉Mg₀.₁O₁ and GaN(0001), with two interfaces", "formula": "Be71Ga120Mg8H18N120O88", "method": "Quenched from the melt with the learned potential PET-MAD, and partly relaxed in r²SCAN with the channel's inner planes held. The barriers use this stack's line-up, HSE06 edges for the channel, and dielectric-dependent PBE0 edges for the vibrating glass. The channel is two mirrored halves, whose backs are capped with hydrogen and face each other across a gap.", "check_against_measurements": {"summary": "Barriers for holes were compared with 18 photoemission values from three groups, mostly of simple oxides on GaN. A change of insulator within one group's values was 0.63 eV off, against 1.03 eV for predicting no change, but among the metal oxides alone it was hardly better than predicting no change. Barriers for electrons failed the same check (1.6 eV off, no better than no change), and oxynitrides, the interface's own dipole and the other properties are unchecked.", "properties": {"barrier for holes": {"bar": "missed, with an error in a change of 0.63 eV, where 0.5 was allowed and predicting no change gives 1.03", "least_change_taken_as_resolved": "0.65 eV"}}, "failed": {"barrier for electrons": "an error in a change of 1.63 eV, against a bar of 0.50 and 1.60 for predicting no change"}}, "known_limit": "Against 12 measured cases on GaN and SiC, ten of this method's conduction edges were within about 0.8 eV, as often high as low. MgO's was about 3 eV too low, and that of an oxide of Al and Ti 1.5 eV too high. So a change in the barrier for electrons between insulators was no better than predicting none.", "caveats": ["By our own rule, a cell is partly crystallised if its cations' strongest Bragg peak is over half a perfect crystal's. Glassy ones have 0.15 to 0.4 of it, and some lie between.", "The hybrid's gaps of these glasses can miss those of real films by about 2 eV either way. Silica's is 9.9 eV against a measured 8.9 (Afanas'ev and Stesmans, 2000), and MgO's barriers on GaN are 2.3 eV for holes and 0.1 for electrons, against a measured 1.2 and 2.8 (Supardan and colleagues, 2019)."], "quench_ps": 14.4, "partly_crystallised": false, "strongest_bragg_peak_of_the_cations": 0.189, "barriers_ev": {"electrons": 3.061, "holes": 1.701}, "r2scan_gap_at_one_k_point_ev": 2.316, "largest_force_left_ev_angstrom": 0.07, "structure_from_learned_potential": {"lattice_angstrom": [[9.567, 5.524, 0.0], [-9.567, 5.524, 0.0], [0.0, 0.0, 44.338]], "sites_fractional": [["Ga", 0.0184, 0.5126, 0.6342], ["Ga", 0.1773, 0.8379, 0.6321], ["Ga", 0.9919, 0.9877, 0.6357], ["Ga", 0.1709, 0.3317, 0.6317], ["Ga", 0.3429, 0.6736, 0.6325], ["Ga", 0.3357, 0.1685, 0.6282], ["Ga", 0.5075, 0.5035, 0.633], ["Ga", 0.6693, 0.8406, 0.6326], ["Ga", 0.5059, 0.0078, 0.6322], ["Ga", 0.6707, 0.3352, 0.631], ["Ga", 0.8367, 0.6645, 0.6328], ["Ga", 0.8488, 0.1739, 0.6345], ["N", 0.1787, 0.674, 0.6171], ["N", 0.3396, 0.0036, 0.6163], ["N", 0.1607, 0.1582, 0.6186], ["N", 0.3404, 0.5038, 0.6191], ["N", 0.5041, 0.8403, 0.618], ["N", 0.506, 0.3389, 0.6169], ["N", 0.6719, 0.6723, 0.6191], ["N", 0.8378, 0.0037, 0.6186], ["N", 0.6783, 0.171, 0.6193], ["N", 0.8424, 0.5002, 0.6191], ["N", 0.0051, 0.8302, 0.6192], ["N", 0.0085, 0.3416, 0.6187], ["Ga", 0.168, 0.6674, 0.5739], ["Ga", 0.3339, 0.9994, 0.5732], ["Ga", 0.1643, 0.1646, 0.5743], ["Ga", 0.3343, 0.5007, 0.5745], ["Ga", 0.5002, 0.8341, 0.5741], ["Ga", 0.5011, 0.3347, 0.5733], ["Ga", 0.6673, 0.6676, 0.5746], ["Ga", 0.8344, 0.0009, 0.5747], ["Ga", 0.6686, 0.1668, 0.5746], ["Ga", 0.8354, 0.5003, 0.5745], ["Ga", 0.001, 0.8336, 0.5748], ["Ga", 0.0005, 0.3346, 0.5746], ["N", 0.0, 0.5, 0.5598], ["N", 0.1667, 0.8333, 0.5598], ["N", 0.0, 0.0, 0.5598], ["N", 0.1667, 0.3333, 0.5598], ["N", 0.3333, 0.6667, 0.5598], ["N", 0.3333, 0.1667, 0.5598], ["N", 0.5, 0.5, 0.5598], ["N", 0.6667, 0.8333, 0.5598], ["N", 0.5, 0.0, 0.5598], ["N", 0.6667, 0.3333, 0.5598], ["N", 0.8333, 0.6667, 0.5598], ["N", 0.8333, 0.1667, 0.5598], ["Ga", 0.0, 0.5, 0.5157], ["Ga", 0.1667, 0.8333, 0.5157], ["Ga", 0.0, 0.0, 0.5157], ["Ga", 0.1667, 0.3333, 0.5157], ["Ga", 0.3333, 0.6667, 0.5157], ["Ga", 0.3333, 0.1667, 0.5157], ["Ga", 0.5, 0.5, 0.5157], ["Ga", 0.6667, 0.8333, 0.5157], ["Ga", 0.5, 0.0, 0.5157], ["Ga", 0.6667, 0.3333, 0.5157], ["Ga", 0.8333, 0.6667, 0.5157], ["Ga", 0.8333, 0.1667, 0.5157], ["N", 0.1667, 0.6667, 0.5012], ["N", 0.3333, 1.0, 0.5012], ["N", 0.1667, 0.1667, 0.5012], ["N", 0.3333, 0.5, 0.5012], ["N", 0.5, 0.8333, 0.5012], ["N", 0.5, 0.3333, 0.5012], ["N", 0.6667, 0.6667, 0.5012], ["N", 0.8333, 1.0, 0.5012], ["N", 0.6667, 0.1667, 0.5012], ["N", 0.8333, 0.5, 0.5012], ["N", 0.0, 0.8333, 0.5012], ["N", 1.0, 0.3333, 0.5012], ["Ga", 0.1667, 0.6667, 0.4571], ["Ga", 0.3333, 1.0, 0.4571], ["Ga", 0.1667, 0.1667, 0.4571], ["Ga", 0.3333, 0.5, 0.4571], ["Ga", 0.5, 0.8333, 0.4571], ["Ga", 0.5, 0.3333, 0.4571], ["Ga", 0.6667, 0.6667, 0.4571], ["Ga", 0.8333, 1.0, 0.4571], ["Ga", 0.6667, 0.1667, 0.4571], ["Ga", 0.8333, 0.5, 0.4571], ["Ga", 0.0, 0.8333, 0.4571], ["Ga", 1.0, 0.3333, 0.4571], ["N", 0.0, 0.5, 0.4426], ["N", 0.1667, 0.8333, 0.4426], ["N", 0.0, 0.0, 0.4426], ["N", 0.1667, 0.3333, 0.4426], ["N", 0.3333, 0.6667, 0.4426], ["N", 0.3333, 0.1667, 0.4426], ["N", 0.5, 0.5, 0.4426], ["N", 0.6667, 0.8333, 0.4426], ["N", 0.5, 0.0, 0.4426], ["N", 0.6667, 0.3333, 0.4426], ["N", 0.8333, 0.6667, 0.4426], ["N", 0.8333, 0.1667, 0.4426], ["Ga", 0.0, 0.5, 0.3985], ["Ga", 0.1667, 0.8333, 0.3985], ["Ga", 0.0, 0.0, 0.3985], ["Ga", 0.1667, 0.3333, 0.3985], ["Ga", 0.3333, 0.6667, 0.3985], ["Ga", 0.3333, 0.1667, 0.3985], ["Ga", 0.5, 0.5, 0.3985], ["Ga", 0.6667, 0.8333, 0.3985], ["Ga", 0.5, 0.0, 0.3985], ["Ga", 0.6667, 0.3333, 0.3985], ["Ga", 0.8333, 0.6667, 0.3985], ["Ga", 0.8333, 0.1667, 0.3985], ["N", 0.1667, 0.6667, 0.3841], ["N", 0.3333, 1.0, 0.3841], ["N", 0.1667, 0.1667, 0.3841], ["N", 0.3333, 0.5, 0.3841], ["N", 0.5, 0.8333, 0.3841], ["N", 0.5, 0.3333, 0.3841], ["N", 0.6667, 0.6667, 0.3841], ["N", 0.8333, 1.0, 0.3841], ["N", 0.6667, 0.1667, 0.3841], ["N", 0.8333, 0.5, 0.3841], ["N", 0.0, 0.8333, 0.3841], ["N", 1.0, 0.3333, 0.3841], ["H", 0.3333, 1.0, 0.3611], ["H", 0.1667, 0.1667, 0.3611], ["H", 0.3333, 0.5, 0.3611], ["H", 0.5, 0.8333, 0.3611], ["H", 0.6667, 0.6667, 0.3611], ["H", 0.6667, 0.1667, 0.3611], ["H", 0.8333, 0.5, 0.3611], ["H", 0.0, 0.8333, 0.3611], ["H", 1.0, 0.3333, 0.3611], ["Ga", 0.991, 0.4956, 0.0021], ["Ga", 0.1585, 0.829, 0.0001], ["Ga", 0.9944, 0.9972, 0.0014], ["Ga", 0.1608, 0.3354, 0.0017], ["Ga", 0.3271, 0.6626, 0.0013], ["Ga", 0.3262, 0.1609, 0.9956], ["Ga", 0.4926, 0.4916, 0.9994], ["Ga", 0.6558, 0.8311, 0.999], ["Ga", 0.4885, 0.9925, 0.0016], ["Ga", 0.6628, 0.3288, 0.0003], ["Ga", 0.8326, 0.6681, 0.9996], ["Ga", 0.8307, 0.1627, 0.9991], ["N", 0.161, 0.6647, 0.0149], ["N", 0.3237, 0.9975, 0.0146], ["N", 0.1647, 0.1681, 0.0129], ["N", 0.3299, 0.4972, 0.0155], ["N", 0.4917, 0.828, 0.0154], ["N", 0.4928, 0.3251, 0.0133], ["N", 0.6611, 0.6637, 0.012], ["N", 0.8253, 0.9943, 0.0144], ["N", 0.6622, 0.1594, 0.0138], ["N", 0.8257, 0.4991, 0.0148], ["N", 0.9955, 0.8307, 0.0157], ["N", 0.9924, 0.329, 0.0156], ["Ga", 0.1665, 0.6672, 0.0588], ["Ga", 0.3317, 0.0003, 0.0583], ["Ga", 0.1678, 0.167, 0.0578], ["Ga", 0.3333, 0.4998, 0.059], ["Ga", 0.4993, 0.8327, 0.059], ["Ga", 0.4983, 0.3315, 0.0577], ["Ga", 0.6661, 0.6664, 0.0576], ["Ga", 0.8321, 0.9993, 0.0584], ["Ga", 0.6667, 0.1657, 0.0582], ["Ga", 0.8321, 0.5001, 0.0587], ["Ga", 0.9998, 0.8327, 0.059], ["Ga", 0.9989, 0.3324, 0.0591], ["N", 0.0, 0.5, 0.073], ["N", 0.1667, 0.8333, 0.073], ["N", 0.0, 0.0, 0.073], ["N", 0.1667, 0.3333, 0.073], ["N", 0.3333, 0.6667, 0.073], ["N", 0.3333, 0.1667, 0.073], ["N", 0.5, 0.5, 0.073], ["N", 0.6667, 0.8333, 0.073], ["N", 0.5, 0.0, 0.073], ["N", 0.6667, 0.3333, 0.073], ["N", 0.8333, 0.6667, 0.073], ["N", 0.8333, 0.1667, 0.073], ["Ga", 0.0, 0.5, 0.1172], ["Ga", 0.1667, 0.8333, 0.1172], ["Ga", 0.0, 0.0, 0.1172], ["Ga", 0.1667, 0.3333, 0.1172], ["Ga", 0.3333, 0.6667, 0.1172], ["Ga", 0.3333, 0.1667, 0.1172], ["Ga", 0.5, 0.5, 0.1172], ["Ga", 0.6667, 0.8333, 0.1172], ["Ga", 0.5, 0.0, 0.1172], ["Ga", 0.6667, 0.3333, 0.1172], ["Ga", 0.8333, 0.6667, 0.1172], ["Ga", 0.8333, 0.1667, 0.1172], ["N", 0.1667, 0.6667, 0.1316], ["N", 0.3333, 1.0, 0.1316], ["N", 0.1667, 0.1667, 0.1316], ["N", 0.3333, 0.5, 0.1316], ["N", 0.5, 0.8333, 0.1316], ["N", 0.5, 0.3333, 0.1316], ["N", 0.6667, 0.6667, 0.1316], ["N", 0.8333, 1.0, 0.1316], ["N", 0.6667, 0.1667, 0.1316], ["N", 0.8333, 0.5, 0.1316], ["N", 0.0, 0.8333, 0.1316], ["N", 1.0, 0.3333, 0.1316], ["Ga", 0.1667, 0.6667, 0.1757], ["Ga", 0.3333, 1.0, 0.1757], ["Ga", 0.1667, 0.1667, 0.1757], ["Ga", 0.3333, 0.5, 0.1757], ["Ga", 0.5, 0.8333, 0.1757], ["Ga", 0.5, 0.3333, 0.1757], ["Ga", 0.6667, 0.6667, 0.1757], ["Ga", 0.8333, 1.0, 0.1757], ["Ga", 0.6667, 0.1667, 0.1757], ["Ga", 0.8333, 0.5, 0.1757], ["Ga", 0.0, 0.8333, 0.1757], ["Ga", 1.0, 0.3333, 0.1757], ["N", 0.0, 0.5, 0.1902], ["N", 0.1667, 0.8333, 0.1902], ["N", 0.0, 0.0, 0.1902], ["N", 0.1667, 0.3333, 0.1902], ["N", 0.3333, 0.6667, 0.1902], ["N", 0.3333, 0.1667, 0.1902], ["N", 0.5, 0.5, 0.1902], ["N", 0.6667, 0.8333, 0.1902], ["N", 0.5, 0.0, 0.1902], ["N", 0.6667, 0.3333, 0.1902], ["N", 0.8333, 0.6667, 0.1902], ["N", 0.8333, 0.1667, 0.1902], ["Ga", 0.0, 0.5, 0.2343], ["Ga", 0.1667, 0.8333, 0.2343], ["Ga", 0.0, 0.0, 0.2343], ["Ga", 0.1667, 0.3333, 0.2343], ["Ga", 0.3333, 0.6667, 0.2343], ["Ga", 0.3333, 0.1667, 0.2343], ["Ga", 0.5, 0.5, 0.2343], ["Ga", 0.6667, 0.8333, 0.2343], ["Ga", 0.5, 0.0, 0.2343], ["Ga", 0.6667, 0.3333, 0.2343], ["Ga", 0.8333, 0.6667, 0.2343], ["Ga", 0.8333, 0.1667, 0.2343], ["N", 0.1667, 0.6667, 0.2487], ["N", 0.3333, 1.0, 0.2487], ["N", 0.1667, 0.1667, 0.2487], ["N", 0.3333, 0.5, 0.2487], ["N", 0.5, 0.8333, 0.2487], ["N", 0.5, 0.3333, 0.2487], ["N", 0.6667, 0.6667, 0.2487], ["N", 0.8333, 1.0, 0.2487], ["N", 0.6667, 0.1667, 0.2487], ["N", 0.8333, 0.5, 0.2487], ["N", 0.0, 0.8333, 0.2487], ["N", 1.0, 0.3333, 0.2487], ["H", 0.3333, 1.0, 0.2718], ["H", 0.1667, 0.1667, 0.2718], ["H", 0.3333, 0.5, 0.2718], ["H", 0.5, 0.8333, 0.2718], ["H", 0.6667, 0.6667, 0.2718], ["H", 0.6667, 0.1667, 0.2718], ["H", 0.8333, 0.5, 0.2718], ["H", 0.0, 0.8333, 0.2718], ["H", 1.0, 0.3333, 0.2718], ["O", 0.6697, 0.4986, 0.7202], ["O", 0.5207, 0.3892, 0.9016], ["O", 0.2991, 0.9598, 0.8252], ["O", 0.9957, 0.8869, 0.911], ["O", 0.8959, 0.1907, 0.6752], ["O", 0.6758, 0.9424, 0.8255], ["O", 0.5165, 0.1501, 0.7613], ["O", 0.7532, 0.3578, 0.7649], ["O", 0.9244, 0.1506, 0.8132], ["Mg", 0.5389, 0.7956, 0.7955], ["O", 0.5219, 0.5125, 0.7617], ["Be", 0.775, 0.0494, 0.9333], ["Be", 0.0046, 0.4799, 0.7012], ["O", 0.1415, 0.4267, 0.8155], ["O", 0.3845, 0.4293, 0.8145], ["Be", 0.6673, 0.133, 0.8904], ["Be", 0.7966, 0.4866, 0.7394], ["Be", 0.1624, 0.5587, 0.7897], ["Be", 0.5283, 0.906, 0.9385], ["Be", 0.8961, 0.5034, 0.7815], ["Be", 0.7661, 0.069, 0.802], ["O", 0.4481, 0.2749, 0.7185], ["Be", 0.3766, 0.5067, 0.7564], ["O", 0.9918, 0.4915, 0.9612], ["O", 0.0862, 0.5697, 0.6734], ["Be", 0.6742, 0.6038, 0.6934], ["O", 0.4133, 0.6669, 0.8249], ["Be", 0.2982, 0.6851, 0.8419], ["O", 0.6439, 0.3268, 0.6742], ["Be", 0.3919, 0.9001, 0.8908], ["Be", 0.5853, 0.3379, 0.8369], ["O", 0.1534, 0.5965, 0.9171], ["O", 0.8041, 0.9355, 0.9173], ["Be", 0.493, 0.4901, 0.9237], ["Be", 0.3198, 0.6656, 0.9255], ["O", 0.3591, 0.5214, 0.9159], ["Be", 0.3115, 0.5146, 0.8073], ["O", 0.1875, 0.3267, 0.6722], ["Be", 0.7804, 0.8904, 0.8416], ["O", 0.7706, 0.7692, 0.8665], ["O", 0.0385, 0.16, 0.9184], ["Be", 0.0451, 0.6462, 0.8304], ["O", 0.8945, 0.5463, 0.8155], ["O", 0.5035, 0.5834, 0.8682], ["Be", 0.3008, 0.9507, 0.9467], ["Mg", 0.2416, 0.16, 0.7025], ["O", 0.3167, 0.4074, 0.7298], ["O", 0.0284, 0.8055, 0.7194], ["O", 0.7116, 0.4326, 0.8569], ["O", 0.7018, 0.1755, 0.7149], ["Be", 0.8879, 0.8961, 0.8867], ["Be", 0.1868, 0.8573, 0.7143], ["O", 0.8081, 0.0082, 0.7202], ["O", 0.0016, 0.9797, 0.9613], ["Be", 0.6388, 0.0484, 0.8447], ["Be", 0.453, 0.0768, 0.8411], ["O", 0.1513, 0.3654, 0.9586], ["O", 0.3377, 0.9956, 0.9116], ["Be", 0.5091, 0.419, 0.7334], ["Be", 0.5144, 0.8151, 0.692], ["O", 0.6504, 0.8613, 0.6734], ["O", 0.5129, 0.49, 0.676], ["Mg", 0.0065, 0.6358, 0.934], ["O", 0.2652, 0.7786, 0.8685], ["O", 0.5233, 0.8471, 0.7263], ["Be", 0.3839, 0.1426, 0.7421], ["Be", 0.9569, 0.0492, 0.7333], ["O", 0.3595, 0.1703, 0.669], ["O", 0.9221, 0.014, 0.8596], ["Be", 0.01, 0.856, 0.9466], ["O", 0.5054, 0.0403, 0.6738], ["O", 0.9739, 0.9739, 0.7603], ["Be", 0.969, 0.0035, 0.9281], ["O", 0.6196, 0.8416, 0.9581], ["Be", 0.3187, 0.4792, 0.9498], ["Be", 0.149, 0.6097, 0.8816], ["O", 0.556, 0.3511, 0.8029], ["Mg", 0.712, 0.669, 0.7516], ["Be", 0.6841, 0.1934, 0.7492], ["Be", 0.1887, 0.2625, 0.746], ["O", 0.4076, 0.877, 0.7768], ["O", 0.8718, 0.6261, 0.7615], ["O", 0.4433, 0.9591, 0.9609], ["O", 0.8721, 0.1586, 0.9583], ["O", 0.2434, 0.5504, 0.8659], ["O", 0.4283, 0.8074, 0.9134], ["Be", 0.6163, 0.1799, 0.689], ["Be", 0.0469, 0.2842, 0.7987], ["O", 0.6736, 0.2708, 0.9042], ["Mg", 0.5322, 0.1449, 0.9361], ["O", 0.1926, 0.6872, 0.8126], ["Be", 0.4095, 0.2722, 0.8811], ["Be", 0.7475, 0.3715, 0.9316], ["O", 0.8017, 0.5192, 0.9162], ["O", 0.7748, 0.1512, 0.8644], ["Be", 0.8453, 0.8999, 0.7806], ["Be", 0.2801, 0.0994, 0.918], ["O", 0.8703, 0.6991, 0.9575], ["Be", 0.1274, 0.0271, 0.7744], ["Be", 0.1304, 0.5092, 0.9489], ["Be", 0.909, 0.7825, 0.6964], ["O", 0.0286, 0.4941, 0.7699], ["O", 0.2976, 0.6161, 0.9606], ["O", 0.6335, 0.6226, 0.814], ["Be", 0.7689, 0.6235, 0.9312], ["O", 0.6449, 0.0499, 0.9227], ["Be", 0.7837, 0.8898, 0.6932], ["Be", 0.6874, 0.8031, 0.9325], ["Be", 0.67, 0.4043, 0.8916], ["O", 0.0114, 0.5503, 0.8616], ["O", 0.651, 0.653, 0.92], ["O", 0.9275, 0.9147, 0.6744], ["O", 0.0538, 0.7964, 0.8385], ["Be", 0.2051, 0.8524, 0.8503], ["O", 0.23, 0.8565, 0.6726], ["O", 0.308, 0.5727, 0.7742], ["O", 0.6913, 0.0657, 0.7698], ["Be", 0.2292, 0.7114, 0.6872], ["Be", 0.3839, 0.8201, 0.7418], ["Be", 0.056, 0.2696, 0.6944], ["Be", 0.642, 0.6627, 0.8835], ["O", 0.3669, 0.6906, 0.6763], ["Be", 0.985, 0.0352, 0.825], ["Be", 0.4904, 0.3147, 0.6843], ["O", 0.5778, 0.1141, 0.8162], ["Be", 0.7627, 0.4729, 0.6917], ["Mg", 0.3258, 0.4953, 0.6917], ["O", 0.0827, 0.1654, 0.7171], ["O", 0.8729, 0.4726, 0.7114], ["Be", 0.1362, 0.4124, 0.8504], ["O", 0.1318, 0.0652, 0.8119], ["O", 0.2601, 0.1649, 0.7607], ["O", 0.8097, 0.6216, 0.6737], ["Be", 0.9174, 0.1577, 0.8582], ["Be", 0.5305, 0.0393, 0.7832], ["O", 0.5138, 0.0201, 0.8684], ["Be", 0.0554, 0.3943, 0.7498], ["O", 0.2598, 0.1885, 0.8936], ["Be", 0.5355, 0.4831, 0.7972], ["Be", 0.6106, 0.2806, 0.7825], ["Be", 0.3675, 0.5515, 0.8827], ["O", 0.4472, 0.4621, 0.9592], ["Be", 0.0121, 0.7667, 0.7539], ["Be", 0.6741, 0.9339, 0.7443], ["O", 0.0774, 0.2735, 0.8658], ["Be", 0.023, 0.2315, 0.9452], ["O", 0.0856, 0.2866, 0.766], ["O", 0.443, 0.2216, 0.8504], ["Mg", 0.8263, 0.6901, 0.8289], ["O", 0.8692, 0.8805, 0.8133], ["Be", 0.1344, 0.9218, 0.8146], ["Be", 0.863, 0.4775, 0.848], ["Be", 0.8011, 0.1287, 0.703], ["O", 0.1341, 0.8703, 0.7789], ["O", 0.3241, 0.117, 0.9542], ["O", 0.2998, 0.0185, 0.717], ["O", 0.6965, 0.8327, 0.7671], ["Be", 0.5008, 0.5887, 0.8337], ["O", 0.7527, 0.75, 0.71], ["O", 0.6637, 0.3113, 0.9599], ["Be", 0.3541, 0.0162, 0.6834], ["O", 0.2487, 0.7567, 0.722], ["Be", 0.1309, 0.2106, 0.8906], ["Be", 0.2677, 0.8438, 0.7955], ["O", 0.057, 0.3891, 0.7153], ["O", 0.1438, 0.8299, 0.9567], ["Mg", 0.3311, 0.2289, 0.8115]]}, "structure_after_r2scan": {"lattice_angstrom": [[9.567, 5.524, 0.0], [-9.567, 5.524, 0.0], [0.0, 0.0, 44.338]], "sites_fractional": [["Ga", 0.0191, 0.5138, 0.6342], ["Ga", 0.178, 0.8388, 0.6322], ["Ga", 0.9924, 0.989, 0.6357], ["Ga", 0.1712, 0.3334, 0.6316], ["Ga", 0.3434, 0.6749, 0.6325], ["Ga", 0.3359, 0.1691, 0.6286], ["Ga", 0.5079, 0.5045, 0.633], ["Ga", 0.67, 0.8422, 0.6327], ["Ga", 0.5065, 0.0086, 0.6323], ["Ga", 0.6711, 0.3359, 0.6311], ["Ga", 0.837, 0.6656, 0.6329], ["Ga", 0.8495, 0.1752, 0.6345], ["N", 0.1795, 0.6752, 0.6171], ["N", 0.3405, 0.0048, 0.6164], ["N", 0.1616, 0.1597, 0.6187], ["N", 0.3412, 0.5054, 0.6189], ["N", 0.5047, 0.8413, 0.6179], ["N", 0.5063, 0.3394, 0.6171], ["N", 0.6724, 0.6736, 0.6191], ["N", 0.8385, 0.0049, 0.6186], ["N", 0.6785, 0.172, 0.6192], ["N", 0.8426, 0.5011, 0.6192], ["N", 0.0056, 0.8313, 0.6193], ["N", 0.0089, 0.3428, 0.6185], ["Ga", 0.1682, 0.6676, 0.5739], ["Ga", 0.3341, 0.9996, 0.5734], ["Ga", 0.1643, 0.1646, 0.5745], ["Ga", 0.3345, 0.5011, 0.5745], ["Ga", 0.5003, 0.8343, 0.5741], ["Ga", 0.5011, 0.3348, 0.5735], ["Ga", 0.6674, 0.6678, 0.5747], ["Ga", 0.8345, 0.0011, 0.5748], ["Ga", 0.6687, 0.167, 0.5747], ["Ga", 0.8355, 0.5004, 0.5747], ["Ga", 0.0011, 0.8336, 0.5749], ["Ga", 0.0006, 0.3348, 0.5747], ["N", 0.0, 0.5, 0.5598], ["N", 0.1667, 0.8333, 0.5598], ["N", 0.0, 0.0, 0.5598], ["N", 0.1667, 0.3333, 0.5598], ["N", 0.3333, 0.6667, 0.5598], ["N", 0.3333, 0.1667, 0.5598], ["N", 0.5, 0.5, 0.5598], ["N", 0.6667, 0.8333, 0.5598], ["N", 0.5, 0.0, 0.5598], ["N", 0.6667, 0.3333, 0.5598], ["N", 0.8333, 0.6667, 0.5598], ["N", 0.8333, 0.1667, 0.5598], ["Ga", 0.0, 0.5, 0.5157], ["Ga", 0.1667, 0.8333, 0.5157], ["Ga", 0.0, 0.0, 0.5157], ["Ga", 0.1667, 0.3333, 0.5157], ["Ga", 0.3333, 0.6667, 0.5157], ["Ga", 0.3333, 0.1667, 0.5157], ["Ga", 0.5, 0.5, 0.5157], ["Ga", 0.6667, 0.8333, 0.5157], ["Ga", 0.5, 0.0, 0.5157], ["Ga", 0.6667, 0.3333, 0.5157], ["Ga", 0.8333, 0.6667, 0.5157], ["Ga", 0.8333, 0.1667, 0.5157], ["N", 0.1667, 0.6667, 0.5012], ["N", 0.3333, 1.0, 0.5012], ["N", 0.1667, 0.1667, 0.5012], ["N", 0.3333, 0.5, 0.5012], ["N", 0.5, 0.8333, 0.5012], ["N", 0.5, 0.3333, 0.5012], ["N", 0.6667, 0.6667, 0.5012], ["N", 0.8333, 1.0, 0.5012], ["N", 0.6667, 0.1667, 0.5012], ["N", 0.8333, 0.5, 0.5012], ["N", 0.0, 0.8333, 0.5012], ["N", 1.0, 0.3333, 0.5012], ["Ga", 0.1667, 0.6667, 0.4571], ["Ga", 0.3333, 1.0, 0.4571], ["Ga", 0.1667, 0.1667, 0.4571], ["Ga", 0.3333, 0.5, 0.4571], ["Ga", 0.5, 0.8333, 0.4571], ["Ga", 0.5, 0.3333, 0.4571], ["Ga", 0.6667, 0.6667, 0.4571], ["Ga", 0.8333, 1.0, 0.4571], ["Ga", 0.6667, 0.1667, 0.4571], ["Ga", 0.8333, 0.5, 0.4571], ["Ga", 0.0, 0.8333, 0.4571], ["Ga", 1.0, 0.3333, 0.4571], ["N", 0.0, 0.5, 0.4426], ["N", 0.1667, 0.8333, 0.4426], ["N", 0.0, 0.0, 0.4426], ["N", 0.1667, 0.3333, 0.4426], ["N", 0.3333, 0.6667, 0.4426], ["N", 0.3333, 0.1667, 0.4426], ["N", 0.5, 0.5, 0.4426], ["N", 0.6667, 0.8333, 0.4426], ["N", 0.5, 0.0, 0.4426], ["N", 0.6667, 0.3333, 0.4426], ["N", 0.8333, 0.6667, 0.4426], ["N", 0.8333, 0.1667, 0.4426], ["Ga", 0.0, 0.5, 0.3985], ["Ga", 0.1667, 0.8333, 0.3985], ["Ga", 0.0, 0.0, 0.3985], ["Ga", 0.1667, 0.3333, 0.3985], ["Ga", 0.3333, 0.6667, 0.3985], ["Ga", 0.3333, 0.1667, 0.3985], ["Ga", 0.5, 0.5, 0.3985], ["Ga", 0.6667, 0.8333, 0.3985], ["Ga", 0.5, 0.0, 0.3985], ["Ga", 0.6667, 0.3333, 0.3985], ["Ga", 0.8333, 0.6667, 0.3985], ["Ga", 0.8333, 0.1667, 0.3985], ["N", 0.1667, 0.6667, 0.3841], ["N", 0.3333, 1.0, 0.3841], ["N", 0.1667, 0.1667, 0.3841], ["N", 0.3333, 0.5, 0.3841], ["N", 0.5, 0.8333, 0.3841], ["N", 0.5, 0.3333, 0.3841], ["N", 0.6667, 0.6667, 0.3841], ["N", 0.8333, 1.0, 0.3841], ["N", 0.6667, 0.1667, 0.3841], ["N", 0.8333, 0.5, 0.3841], ["N", 0.0, 0.8333, 0.3841], ["N", 1.0, 0.3333, 0.3841], ["H", 0.3333, 1.0, 0.3611], ["H", 0.1667, 0.1667, 0.3611], ["H", 0.3333, 0.5, 0.3611], ["H", 0.5, 0.8333, 0.3611], ["H", 0.6667, 0.6667, 0.3611], ["H", 0.6667, 0.1667, 0.3611], ["H", 0.8333, 0.5, 0.3611], ["H", 0.0, 0.8333, 0.3611], ["H", 1.0, 0.3333, 0.3611], ["Ga", 0.9908, 0.4955, 0.0021], ["Ga", 0.1582, 0.829, 0.0002], ["Ga", 0.9938, 0.9968, 0.0015], ["Ga", 0.1605, 0.3352, 0.0017], ["Ga", 0.3269, 0.6627, 0.0013], ["Ga", 0.326, 0.1609, 0.9959], ["Ga", 0.4923, 0.4915, 0.9993], ["Ga", 0.6554, 0.8311, 0.9992], ["Ga", 0.4879, 0.9923, 0.0017], ["Ga", 0.6625, 0.3289, 0.0004], ["Ga", 0.8323, 0.6682, 0.9997], ["Ga", 0.8305, 0.1627, 0.9993], ["N", 0.161, 0.6648, 0.0149], ["N", 0.3233, 0.9974, 0.0147], ["N", 0.1642, 0.1678, 0.013], ["N", 0.3296, 0.4974, 0.0155], ["N", 0.4915, 0.828, 0.0155], ["N", 0.4926, 0.3253, 0.0135], ["N", 0.6609, 0.6638, 0.0122], ["N", 0.825, 0.9941, 0.0145], ["N", 0.6618, 0.1592, 0.0139], ["N", 0.8258, 0.4993, 0.0148], ["N", 0.9954, 0.8306, 0.0157], ["N", 0.9924, 0.3291, 0.0156], ["Ga", 0.1664, 0.6672, 0.0587], ["Ga", 0.3316, 0.0002, 0.0583], ["Ga", 0.1677, 0.1671, 0.0578], ["Ga", 0.3332, 0.4998, 0.0589], ["Ga", 0.4992, 0.8327, 0.059], ["Ga", 0.4982, 0.3315, 0.0577], ["Ga", 0.666, 0.6664, 0.0575], ["Ga", 0.832, 0.9993, 0.0583], ["Ga", 0.6666, 0.1656, 0.0581], ["Ga", 0.8321, 0.5002, 0.0586], ["Ga", 0.9997, 0.8327, 0.059], ["Ga", 0.9989, 0.3324, 0.0591], ["N", 0.0, 0.5, 0.073], ["N", 0.1667, 0.8333, 0.073], ["N", 0.0, 0.0, 0.073], ["N", 0.1667, 0.3333, 0.073], ["N", 0.3333, 0.6667, 0.073], ["N", 0.3333, 0.1667, 0.073], ["N", 0.5, 0.5, 0.073], ["N", 0.6667, 0.8333, 0.073], ["N", 0.5, 0.0, 0.073], ["N", 0.6667, 0.3333, 0.073], ["N", 0.8333, 0.6667, 0.073], ["N", 0.8333, 0.1667, 0.073], ["Ga", 0.0, 0.5, 0.1172], ["Ga", 0.1667, 0.8333, 0.1172], ["Ga", 0.0, 0.0, 0.1172], ["Ga", 0.1667, 0.3333, 0.1172], ["Ga", 0.3333, 0.6667, 0.1172], ["Ga", 0.3333, 0.1667, 0.1172], ["Ga", 0.5, 0.5, 0.1172], ["Ga", 0.6667, 0.8333, 0.1172], ["Ga", 0.5, 0.0, 0.1172], ["Ga", 0.6667, 0.3333, 0.1172], ["Ga", 0.8333, 0.6667, 0.1172], ["Ga", 0.8333, 0.1667, 0.1172], ["N", 0.1667, 0.6667, 0.1316], ["N", 0.3333, 1.0, 0.1316], ["N", 0.1667, 0.1667, 0.1316], ["N", 0.3333, 0.5, 0.1316], ["N", 0.5, 0.8333, 0.1316], ["N", 0.5, 0.3333, 0.1316], ["N", 0.6667, 0.6667, 0.1316], ["N", 0.8333, 1.0, 0.1316], ["N", 0.6667, 0.1667, 0.1316], ["N", 0.8333, 0.5, 0.1316], ["N", 0.0, 0.8333, 0.1316], ["N", 1.0, 0.3333, 0.1316], ["Ga", 0.1667, 0.6667, 0.1757], ["Ga", 0.3333, 1.0, 0.1757], ["Ga", 0.1667, 0.1667, 0.1757], ["Ga", 0.3333, 0.5, 0.1757], ["Ga", 0.5, 0.8333, 0.1757], ["Ga", 0.5, 0.3333, 0.1757], ["Ga", 0.6667, 0.6667, 0.1757], ["Ga", 0.8333, 1.0, 0.1757], ["Ga", 0.6667, 0.1667, 0.1757], ["Ga", 0.8333, 0.5, 0.1757], ["Ga", 0.0, 0.8333, 0.1757], ["Ga", 1.0, 0.3333, 0.1757], ["N", 0.0, 0.5, 0.1902], ["N", 0.1667, 0.8333, 0.1902], ["N", 0.0, 0.0, 0.1902], ["N", 0.1667, 0.3333, 0.1902], ["N", 0.3333, 0.6667, 0.1902], ["N", 0.3333, 0.1667, 0.1902], ["N", 0.5, 0.5, 0.1902], ["N", 0.6667, 0.8333, 0.1902], ["N", 0.5, 0.0, 0.1902], ["N", 0.6667, 0.3333, 0.1902], ["N", 0.8333, 0.6667, 0.1902], ["N", 0.8333, 0.1667, 0.1902], ["Ga", 0.0, 0.5, 0.2343], ["Ga", 0.1667, 0.8333, 0.2343], ["Ga", 0.0, 0.0, 0.2343], ["Ga", 0.1667, 0.3333, 0.2343], ["Ga", 0.3333, 0.6667, 0.2343], ["Ga", 0.3333, 0.1667, 0.2343], ["Ga", 0.5, 0.5, 0.2343], ["Ga", 0.6667, 0.8333, 0.2343], ["Ga", 0.5, 0.0, 0.2343], ["Ga", 0.6667, 0.3333, 0.2343], ["Ga", 0.8333, 0.6667, 0.2343], ["Ga", 0.8333, 0.1667, 0.2343], ["N", 0.1667, 0.6667, 0.2487], ["N", 0.3333, 1.0, 0.2487], ["N", 0.1667, 0.1667, 0.2487], ["N", 0.3333, 0.5, 0.2487], ["N", 0.5, 0.8333, 0.2487], ["N", 0.5, 0.3333, 0.2487], ["N", 0.6667, 0.6667, 0.2487], ["N", 0.8333, 1.0, 0.2487], ["N", 0.6667, 0.1667, 0.2487], ["N", 0.8333, 0.5, 0.2487], ["N", 0.0, 0.8333, 0.2487], ["N", 1.0, 0.3333, 0.2487], ["H", 0.3333, 1.0, 0.2718], ["H", 0.1667, 0.1667, 0.2718], ["H", 0.3333, 0.5, 0.2718], ["H", 0.5, 0.8333, 0.2718], ["H", 0.6667, 0.6667, 0.2718], ["H", 0.6667, 0.1667, 0.2718], ["H", 0.8333, 0.5, 0.2718], ["H", 0.0, 0.8333, 0.2718], ["H", 1.0, 0.3333, 0.2718], ["O", 0.667, 0.5022, 0.72], ["O", 0.521, 0.3897, 0.9015], ["O", 0.2993, 0.9604, 0.8253], ["O", 0.9955, 0.8862, 0.9111], ["O", 0.8964, 0.1945, 0.6752], ["O", 0.6792, 0.9442, 0.8258], ["O", 0.5173, 0.1537, 0.762], ["O", 0.7531, 0.3638, 0.7641], ["O", 0.9266, 0.1475, 0.8104], ["Mg", 0.5422, 0.798, 0.7961], ["O", 0.5216, 0.5144, 0.7625], ["Be", 0.7733, 0.0489, 0.9337], ["Be", 0.0049, 0.4834, 0.7013], ["O", 0.1392, 0.4262, 0.8158], ["O", 0.3831, 0.4301, 0.8151], ["Be", 0.663, 0.1296, 0.891], ["Be", 0.7959, 0.4919, 0.7389], ["Be", 0.1611, 0.5603, 0.7898], ["Be", 0.5255, 0.9039, 0.939], ["Be", 0.8973, 0.5076, 0.7811], ["Be", 0.7677, 0.0706, 0.8018], ["O", 0.4501, 0.2755, 0.7186], ["Be", 0.3774, 0.5101, 0.7569], ["O", 0.9921, 0.4926, 0.9613], ["O", 0.087, 0.5719, 0.6733], ["Be", 0.6746, 0.6069, 0.6934], ["O", 0.4127, 0.669, 0.8249], ["Be", 0.2967, 0.6852, 0.8417], ["O", 0.6437, 0.3283, 0.6742], ["Be", 0.3905, 0.8983, 0.8909], ["Be", 0.5862, 0.3343, 0.8367], ["O", 0.152, 0.5954, 0.917], ["O", 0.8026, 0.9356, 0.9178], ["Be", 0.4917, 0.4888, 0.9235], ["Be", 0.3177, 0.6648, 0.9256], ["O", 0.3565, 0.5185, 0.9159], ["Be", 0.3099, 0.5149, 0.8076], ["O", 0.1883, 0.3335, 0.672], ["Be", 0.7831, 0.8922, 0.8414], ["O", 0.7726, 0.7698, 0.8664], ["O", 0.0368, 0.1589, 0.9186], ["Be", 0.0449, 0.6479, 0.8304], ["O", 0.8945, 0.5483, 0.8153], ["O", 0.5039, 0.5885, 0.8686], ["Be", 0.2988, 0.9498, 0.9469], ["Mg", 0.2409, 0.1534, 0.7037], ["O", 0.3272, 0.413, 0.7294], ["O", 0.0306, 0.8086, 0.7191], ["O", 0.7117, 0.4296, 0.8569], ["O", 0.7024, 0.1782, 0.7152], ["Be", 0.8919, 0.8952, 0.886], ["Be", 0.1886, 0.8568, 0.7144], ["O", 0.8101, 0.0124, 0.7202], ["O", 0.9995, 0.9778, 0.9615], ["Be", 0.6399, 0.0477, 0.8451], ["Be", 0.4535, 0.0747, 0.8416], ["O", 0.1501, 0.3644, 0.9587], ["O", 0.3361, 0.9947, 0.9119], ["Be", 0.4969, 0.42, 0.733], ["Be", 0.5157, 0.8196, 0.6919], ["O", 0.6523, 0.8661, 0.6734], ["O", 0.5129, 0.4918, 0.6758], ["Mg", 0.0046, 0.6343, 0.9335], ["O", 0.2635, 0.7788, 0.8687], ["O", 0.5246, 0.8509, 0.7262], ["Be", 0.3873, 0.1435, 0.742], ["Be", 0.9593, 0.0532, 0.733], ["O", 0.3583, 0.1697, 0.6694], ["O", 0.9248, 0.0157, 0.8597], ["Be", 0.009, 0.855, 0.9468], ["O", 0.5076, 0.0425, 0.6738], ["O", 0.976, 0.977, 0.7599], ["Be", 0.9661, 0.0017, 0.9283], ["O", 0.6171, 0.8391, 0.9584], ["Be", 0.3178, 0.4783, 0.9498], ["Be", 0.148, 0.61, 0.8815], ["O", 0.556, 0.3531, 0.8031], ["Mg", 0.7101, 0.6708, 0.7515], ["Be", 0.6852, 0.1957, 0.7495], ["Be", 0.1915, 0.2645, 0.7456], ["O", 0.4087, 0.8801, 0.7769], ["O", 0.8721, 0.6312, 0.7613], ["O", 0.4403, 0.9567, 0.9613], ["O", 0.8712, 0.1579, 0.9586], ["O", 0.2426, 0.5508, 0.8658], ["O", 0.427, 0.8056, 0.9137], ["Be", 0.6175, 0.1824, 0.6891], ["Be", 0.0487, 0.2851, 0.7979], ["O", 0.6698, 0.2683, 0.9045], ["Mg", 0.5294, 0.1439, 0.9363], ["O", 0.1919, 0.6882, 0.8127], ["Be", 0.4099, 0.2723, 0.8813], ["Be", 0.7439, 0.3698, 0.9316], ["O", 0.8, 0.5177, 0.9163], ["O", 0.7746, 0.1481, 0.8661], ["Be", 0.8479, 0.904, 0.7805], ["Be", 0.2786, 0.098, 0.9183], ["O", 0.8689, 0.6981, 0.9576], ["Be", 0.1287, 0.0304, 0.7741], ["Be", 0.129, 0.5088, 0.9488], ["Be", 0.9103, 0.7863, 0.6965], ["O", 0.0285, 0.4961, 0.7698], ["O", 0.2961, 0.6147, 0.9606], ["O", 0.6325, 0.6258, 0.8144], ["Be", 0.7677, 0.6228, 0.9311], ["O", 0.6423, 0.0484, 0.9236], ["Be", 0.7848, 0.8935, 0.6933], ["Be", 0.6858, 0.8026, 0.9326], ["Be", 0.6687, 0.4021, 0.8913], ["O", 0.0105, 0.5501, 0.8616], ["O", 0.6509, 0.6536, 0.9199], ["O", 0.9295, 0.9186, 0.6747], ["O", 0.054, 0.7983, 0.8387], ["Be", 0.2049, 0.8541, 0.8505], ["O", 0.2326, 0.8578, 0.6726], ["O", 0.3063, 0.5734, 0.7743], ["O", 0.6915, 0.0692, 0.7699], ["Be", 0.2307, 0.7125, 0.6871], ["Be", 0.385, 0.8225, 0.742], ["Be", 0.0584, 0.2747, 0.6943], ["Be", 0.6434, 0.6649, 0.8835], ["O", 0.3691, 0.6939, 0.6762], ["Be", 0.9857, 0.0403, 0.8241], ["Be", 0.4901, 0.3151, 0.6845], ["O", 0.5781, 0.1104, 0.8175], ["Be", 0.7615, 0.4756, 0.6915], ["Mg", 0.3303, 0.4991, 0.6911], ["O", 0.0857, 0.1702, 0.7167], ["O", 0.8729, 0.4772, 0.7111], ["Be", 0.1327, 0.4123, 0.8507], ["O", 0.1342, 0.0686, 0.8117], ["O", 0.2602, 0.166, 0.7595], ["O", 0.8089, 0.6238, 0.6737], ["Be", 0.9169, 0.1554, 0.863], ["Be", 0.5323, 0.043, 0.784], ["O", 0.5132, 0.0179, 0.8692], ["Be", 0.0592, 0.3996, 0.7496], ["O", 0.2604, 0.1897, 0.8942], ["Be", 0.5348, 0.4856, 0.7978], ["Be", 0.6096, 0.2932, 0.78], ["Be", 0.3663, 0.5523, 0.8828], ["O", 0.4463, 0.4616, 0.9592], ["Be", 0.0126, 0.7715, 0.7538], ["Be", 0.6754, 0.9377, 0.7443], ["O", 0.0757, 0.2759, 0.8672], ["Be", 0.0215, 0.2313, 0.9453], ["O", 0.0938, 0.2943, 0.7655], ["O", 0.4436, 0.2208, 0.8508], ["Mg", 0.8265, 0.6914, 0.8283], ["O", 0.8719, 0.8817, 0.8131], ["Be", 0.1337, 0.9236, 0.8146], ["Be", 0.8631, 0.4783, 0.8477], ["Be", 0.8025, 0.1325, 0.7031], ["O", 0.1348, 0.8729, 0.7789], ["O", 0.3234, 0.1164, 0.9545], ["O", 0.3044, 0.0171, 0.7172], ["O", 0.6986, 0.8371, 0.7671], ["Be", 0.5008, 0.5923, 0.8341], ["O", 0.7534, 0.7539, 0.7101], ["O", 0.6618, 0.3103, 0.9602], ["Be", 0.356, 0.0159, 0.6835], ["O", 0.2486, 0.7554, 0.7222], ["Be", 0.1331, 0.2133, 0.8915], ["Be", 0.2689, 0.846, 0.7955], ["O", 0.0575, 0.3925, 0.7153], ["O", 0.1424, 0.8295, 0.9569], ["Mg", 0.3328, 0.2304, 0.8122]]}, "definitions": "The barrier for holes is the channel's valence edge less the insulator's, and that for electrons is the insulator's conduction edge less the channel's. By our own rule, the glass's valence edge passes over one filled level for every 20 anions, which in oxides usually puts it 0.2 to 0.7 eV under the highest, and with nitrogen can put it further. Its conduction edge passes over up to as many empty levels that are spread over fewer than ten atoms.", "run_times": ["r²SCAN and HSE06 on the channel's crystal (4 atoms): 11 s on 16 vCPUs (Intel Xeon).", "melt, quench and vibrations of the glass with PET-MAD, 6 runs (150 atoms): 2,165 to 2,335 s each on 4 vCPUs (Intel Xeon).", "r²SCAN relaxation of the glass in the DFT code, 6 runs (150 atoms): 106 to 310 s each on 16 vCPUs (AMD EPYC, Intel Xeon).", "levels of the glass in the DFT code, once with HSE06 and twice with dielectric-dependent PBE0, 6 runs (150 atoms): 158 to 509 s each on 16 vCPUs (AMD EPYC, Intel Xeon).", "melt and quench of the insulator on the channel with PET-MAD, 10 runs (335 atoms): 821 to 2,396 s each on 16 vCPUs (AMD EPYC, Intel Xeon).", "r²SCAN relaxation of the stack in the DFT code, 10 runs (425 atoms): 303 to 823 s each on 16 vCPUs (AMD EPYC, Intel Xeon)."]}